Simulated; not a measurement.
{"formula": "Pt4Ag3", "space_group": "Cm", "property": "Bader charges", "method": {"name": "r²SCAN, with Bader's analysis of the density", "program": "our DFT code", "known_error": "In our tests on over 100 crystals, our DFT code's and VASP's mean charges of an element differed by 0.01 e in the median, and by about 0.3 e at most, in perchlorates, where our DFT code's match a calculation with all the electrons."}, "notes": ["Sites are numbered by element in the order of the structure's list, and are given only where an element's atoms differ by 0.05 e or more.", "A Bader charge is not an oxidation state: in a salt it's usually smaller, and in an alloy it also counts how the atoms share the space.", "Our own script averages the atoms' charges, and gives any maximum of the density on a bond between two like atoms of a non-metal or metalloid to those atoms.", "Electrons between the atoms, as in an electride, count as an atom's unless the density has a maximum there.", "The values leave out spin–orbit coupling."], "values": {"mean_charges_e": {"Pt": -0.18, "Ag": 0.24}, "charges_of_unlike_sites_e": {"Pt1": -0.2, "Pt2": -0.27, "Pt3": -0.13, "Pt4": -0.13}, "mean_basin_volumes_Å3": {"Pt": 17.1, "Ag": 14.4}}, "structure": {"cell": {"a": 8.928, "b": 3.992, "c": 6.34, "beta": 98.31}, "sites": [["Pt", "2a", 0, 0, 0], ["Pt", "2a", 0.1329, 0, 0.4422], ["Pt", "2a", 0.2856, 0, 0.8631], ["Pt", "2a", 0.5712, 0, 0.7294], ["Ag", "2a", 0.425, 0, 0.2929], ["Ag", "2a", 0.7121, 0, 0.1542], ["Ag", "2a", 0.8506, 0, 0.5777]], "relaxed_in": "r²SCAN", "starting_structure": "a calculated one from the Alexandria database"}, "ground_state": {"method": "r²SCAN", "program": "our DFT code", "energy_above_hull_meV_per_atom": 84, "magnetic_order": "none"}, "run_times": {"this_property": ["Our DFT code, r²SCAN single point with Bader charges (7 atoms, 784 k-points): 1.8 min on 4 vCPUs (Intel Xeon)."]}}